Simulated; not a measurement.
{"step": "AlH2(acac)* → AlH(acac)* + H*", "abbreviations": {"acac": "acetylacetonate, C5H7O2"}, "face": "Co(0001)", "about": "Part of a network of reactions for the thermal atomic layer deposition of Co on itself. The slab was cut from the crystal at rev-vdW-DF2's lattice (a = 2.478, c = 4.003 Å), and is 6.0 Å thick, with its lowest 50% of atoms held. It's a magnet in rev-vdW-DF2, with up to 1.7 μB on an atom, and the learned potentials that proposed its structures take no spin. In rev-vdW-DF2's tests of this slab with Cl, CO and an adatom, a finer k-mesh than the energies' moved an energy of adsorption by up to 0.02 eV (1.2%), a wider cell (where the site was the same) by 0.01 eV (0.7%), and more held layers by 0.02 eV (0.9%), where the percentages are of those energies' mean size. r²SCAN+rVV10 makes the clean slab a stronger magnet than rev-vdW-DF2 does (1.80 μB an atom against 1.67), and can stand apart on it: counted from CH₄ and H₂, it puts a C atom 0.67 eV higher, against at most 0.13 on the pure metals without spin.", "method": "Plane-wave PAW DFT in our DFT code. rev-vdW-DF2 made the structures and vibrations, from starts that learned potentials proposed, and r²SCAN+rVV10, optB88-vdW and RPBE are single points on those structures. optB88-vdW is close kin to rev-vdW-DF2, so their agreement shows little, and RPBE has no dispersion, so it binds large fragments too weakly. A star marks what is adsorbed. Each fragment is alone in its cell on a clean face, where a film that grows is crowded and rough. Energies are electronic, with no zero-point energy unless they say so. The slab is Co64, with its lowest 32 atoms held, in a cell of 0.85 nm² by 22.5 Å, with a dipole correction. Its k-mesh is 2×2 shifted for structures and 3×3 shifted for energies, which are extrapolated from a Gaussian smearing of 0.2 eV. Each energy had a search for lower electronic states. rev-vdW-DF2's also tested for a magnet, and the other methods have spin only where it found one. Wavenumbers are with the slab held still, so by the reduced mass the stretch of a bond to one of its atoms is too low, by up to about half where that atom is much the lighter. Reactants and products are each at their lowest found, and apart, from runs that aren't among those timed here. Free molecules and solids were relaxed in rev-vdW-DF2 too, in cells and meshes of their own, and each method has one cutoff for them and the slab. Atoms count as bonded within 1.22 times the sum of their covalent radii plus 0.1 Å, and hollows of different stacking aren't told apart.", "search": "The learned potential PET-MAD began 18 scans and 40 guesses with the bonds half made, and refined the lowest, which it also tried at 24 other places. Another learned potential climbed from 32 copies of the lowest tops. DFT tried 3 of the lowest paths, and a lower one may exist. Moves between sites and conformers are taken to be faster than the step. One calculator jumped between all these structures, which is the likely cause of any warning on its trajectory's energy.", "known_errors": ["Against 15 barriers of small molecules on Ru, Rh, Ir and NiAl, derived from measurements (three are those of functionals that match molecular beams, one of them RPBE), the mean absolute error was 0.41 eV (46% of the mean size) in rev-vdW-DF2, 0.50 (55%) in r²SCAN+rVV10, 0.35 (39%) in optB88-vdW and 0.16 (18%) in RPBE. On average rev-vdW-DF2 put the 7 from the gas 0.56 eV (77%) too low, the 5 splittings on the surface 0.29 eV (31%) too low and the 3 recombinations 0.28 eV (22%) too high. In rev-vdW-DF2, 29 differences between them of over 0.2 eV (0.87 on average) were 58% off, and 86% had the right sign. So rev-vdW-DF2 missed our pass mark (0.2 eV and 25%, with differences under 50% off and 85% right in sign). RPBE met it. Trends between faces are barely tested. No measured case had a halogen, a precursor or a large ligand, or was on Mo or a silicide.", "In all 26 whole reactions that were checked against tabulated enthalpies (of metal halides, carbonyls and RuO₄), all four methods put the way from the gaseous precursor to the film too far uphill, by a mean 1.6 to 1.9 eV a molecule (47% to 57% of the mean size). Their spread doesn't show this error, and how it's shared among the steps is unknown.", "A random 162 steps were searched again on PET-MAD alone, about three times as hard and from another seed. In rev-vdW-DF2 its top was over 0.1 eV lower (about 14% of a typical barrier) in 24, and that much higher in 11. Only 10 of the lower ones were converged saddles that lead to the products, and those were at most 0.5 eV lower.", "As a test of the program alone, VASP made r²SCAN+rVV10 single points on the same structures for 1099 steps of smaller fragments without spin. Its barriers differed from our DFT code's by a mean 0.004 eV (0.6% of their mean size), and by at most 0.03."], "outcome": "The top is a saddle that was converged on DFT's forces, with a negative curvature along its mode. DFT relaxations from its two sides gave the structures before and after it. Those could stop at 0.05 eV/Å, so either may be a shelf and no true minimum.", "top_above_the_reactants_eV": {"rev-vdW-DF2": 0.02, "r²SCAN+rVV10": 0.02, "optB88-vdW": 0.03, "RPBE": 0.01, "range": "0.02 eV, of values near zero (0.01 eV without RPBE)"}, "top_above_the_free_molecule_eV": {"rev-vdW-DF2": -1.91, "r²SCAN+rVV10": -1.99, "optB88-vdW": -1.8, "RPBE": 0.2, "range": "2.19 eV, 148% of their mean size (0.19 eV without RPBE)", "signs": "differ, but only by RPBE's"}, "reaction_energy_eV": {"rev-vdW-DF2": -0.89, "r²SCAN+rVV10": -1.08, "optB88-vdW": -0.92, "RPBE": -1.82, "range": "0.93 eV, 79% of their mean size (0.19 eV without RPBE)", "signs": "agree"}, "rates": {"about": "By transition-state theory, at kT/h over the highest in free energy of the top and the two sides, with no tunnelling, diffusion or count of equivalent paths. Where two fragments meet, a constant is per site, and is to be multiplied by both coverages. The adsorbate's atoms vibrate harmonically on a rigid slab, with imaginary modes and those under 50 cm⁻¹ raised to that, which understates the entropy of what is loosely bound.", "°C": [200, 300, 400], "forward": "In every method its free energy only falls, so it's at the theory's ceiling of kT/h, about 1e13 per s.", "backward": {"rev-vdW-DF2_zero_point_change_to_the_top_eV": -0.1, "rev-vdW-DF2_prefactor_over_the_top_at_300_°C_per_s": "4.4e+11", "log10_rate_constant_per_s": {"rev-vdW-DF2": [2.6, 4.2, 5.4], "r²SCAN+rVV10": [0.5, 2.5, 3.9], "optB88-vdW": [2.2, 3.9, 5.1], "RPBE": [-7.3, -4.0, -1.6], "range": [9.9, 8.2, 7.0], "range_without_RPBE": [2.1, 1.7, 1.5]}}, "from_the_gas": {"about": "Of an ideal gas that is trapped at every collision, and then either leaves or takes this step, on 15 sites a nm².", "collisions_per_site_and_s_at_10_Pa": [7100.0, 6500.0, 6000.0], "log10_chance_per_collision": {"rev-vdW-DF2": [0.0, 0.0, 0.0], "r²SCAN+rVV10": [0.0, 0.0, 0.0], "optB88-vdW": [0.0, 0.0, 0.0], "RPBE": [-8.3, -7.9, -7.5], "range": [8.3, 7.9, 7.5], "range_without_RPBE": [0.0, 0.0, 0.0]}}}, "in_rev-vdW-DF2": {"apart": {"AlH2(acac)*": "Al to 3 Co; C to 1 Co (×2); O to 1 Co; H to 1 Co (×2)", "AlH(acac)*": "Al to 3 Co; H to 1 Co", "H*": "H to 3 Co"}, "along_the_path": {"before": {"eV_against_the_top_on_the_structures_mesh": -0.01, "parting_Al1–H17_Å": 1.92, "bonded": "Al to 3 Co; C to 1 Co (×2); O to 1 Co; H to 1 Co (×2)"}, "top": {"eV_against_the_top_on_the_structures_mesh": 0.0, "parting_Al1–H17_Å": 2.19, "bonded": "Al to 3 Co; C to 1 Co (×2); O to 1 Co; H to 1 Co (×2)"}, "after": {"eV_against_the_top_on_the_structures_mesh": -0.42, "parting_Al1–H17_Å": 3.61, "bonded": "Al to 3 Co; C to 1 Co (×2); O to 1 Co; H to 1 Co; H to 3 Co"}}, "at_the_top": {"bonds_to_the_slab_Å": {"Al1–Co(s)": [2.39, 2.4, 2.47], "C8–Co(s)": [2.3], "C10–Co(s)": [2.02], "O15–Co(s)": [2.13], "H16–Co(s)": [1.68], "H17–Co(s)": [1.55]}, "own_bonds_Å": {"C2–C6": 1.5, "Al1–O7": 1.8, "C6–O7": 1.32, "C6–C8": 1.41, "C8–C10": 1.49, "C10–C11": 1.52, "Al1–O15": 1.89, "C10–O15": 1.43, "Al1–H16": 1.76}, "bader_charge_e": -0.13, "bader_charges_e": {"Al1": 2.23, "C2": 0.02, "C6": 0.64, "O7": -1.32, "C8": -0.15, "C10": 0.34, "C11": 0.03, "O15": -1.21}, "work_function_eV": {"clean": 5.21, "with_it": 4.12}, "d_band_centre_of_the_bonded_atoms_when_clean_eV": -1.39, "moment_of_the_cell_μB": {"clean": 106.89, "with_it": 104.84}, "largest_move_of_a_slab_atom_Å": 0.17, "wavenumbers_cm-1": "403i 71 72 105 121 151 161 183 210 215 255 257 284 317 329 397 412 456 514 550 565 627 681 752 786 891 942 981 994 1000 1006 1043 1160 1185 1288 1330 1336 1351 1401 1408 1410 1414 1455 1636 2885 2931 2966 2984 3011 3034 3042", "structure_Å": "Al1 0.00 0.00 1.88; C2 0.91 3.52 3.54; H3 0.73 3.41 4.62; H4 1.72 4.24 3.36; H5 -0.02 3.92 3.09; C6 1.20 2.18 2.95; O7 0.23 1.29 3.11; C8 2.42 1.92 2.30; H9 3.21 2.66 2.50; C10 2.92 0.56 1.96; C11 3.95 0.00 2.93; H12 4.30 -0.99 2.61; H13 3.49 -0.09 3.94; H14 4.82 0.67 3.00; O15 1.85 -0.37 1.77; H16 -0.31 -1.73 1.75; H17 -2.08 0.53 1.44; Co(s) 1.12 0.54 -0.17; Co(s) -0.23 -1.67 0.07; Co(s) -1.41 0.57 0.03; Co(s) 2.30 2.68 0.13; Co(s) 3.60 0.58 0.06; Co(s) 2.32 -1.58 0.09"}}, "notes": ["In RPBE the reactant lies above the free molecule at this structure, so that method's rates here mean little.", "No barrier was sought between the gas and its adsorbed state."], "run_times": ["a search for a fragment's poses with the learned potential PET-MAD (81 atoms): 1,581 s on 16 vCPUs (Intel Xeon).", "a search for a step's saddles with the learned potential PET-MAD (81 atoms): 2,282 s on 16 vCPUs (Intel Xeon).", "rev-vdW-DF2 search for a saddle and its ends in our DFT code, with the learned potential PET-MAD choosing the steps, 2 runs (81 atoms): 957 to 1,909 s each on 16 vCPUs (Intel Xeon).", "rev-vdW-DF2 relaxation of a slab in our DFT code (64 atoms): 82 s on 16 vCPUs (Intel Xeon).", "rev-vdW-DF2 single point on a slab in our DFT code, with a search for lower electronic states, 3 runs (64 to 81 atoms): 138 to 294 s each on 16 vCPUs (Intel Xeon).", "r²SCAN+rVV10 single point on a slab in our DFT code, with a search for lower electronic states, 2 runs (64 to 81 atoms): 241 to 330 s each on 16 vCPUs (AMD EPYC).", "optB88-vdW single point on a slab in our DFT code, with a search for lower electronic states, 2 runs (64 to 81 atoms): 175 to 277 s each on 16 vCPUs (AMD EPYC, Intel Xeon).", "RPBE single point on a slab in our DFT code, with a search for lower electronic states, 2 runs (64 to 81 atoms): 124 to 188 s each on 16 vCPUs (AMD EPYC).", "searches for saddles and their ends with a learned potential, and not DFT (81 atoms): 14 s on one shared H100.", "rev-vdW-DF2 force constants of an adsorbate by finite differences in our DFT code, 3 runs (81 atoms): 613 to 1,320 s each on 16 vCPUs (AMD EPYC, Intel Xeon)."]}